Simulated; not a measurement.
{"formula": "C8H10ClN3O2", "space_group": "P-1", "property": "effective masses", "method": {"name": "r²SCAN+rVV10 without spin–orbit coupling or phonons, as the bare bands' conductivity masses, averaged over each edge's carriers at 300 K", "program": "The DFT code and BoltzTraP2 26.3.1"}, "notes": ["A carrier's mass is the harmonic mean over directions.", "The distance to the next band is the least at one k-point, among the states within 0.1 eV of the edge.", "A density-of-states mass gives the effective density of states at 300 K, and can lie under the conductivity mass where a band isn't parabolic.", "Values are capped at 50 mₑ. A heavier mass is only rough, and the interpolation's noise can make it far too light.", "Coordinates of k are in the reciprocal axes of the conventional cell.", "The remaining notes are on the crystal's structure and ground state.", "In a crystal of molecules, the gap in r²SCAN+rVV10 was typically 35 to 45% narrower than by G₀W₀ in our tests."], "values": {"electron_mass_mₑ": 5.4, "electron_masses_by_direction_mₑ": {"along a": 1.9, "at 10° from [1−1−1]": 48, "at 19° from [01−1]": "over 50"}, "electron_density_of_states_mass_mₑ": 6.6, "effective_density_of_conduction_states_at_300_K_per_cm3": 4.2e+20, "conduction_bottom_at": "zone-boundary point k = (0.5, 0, 0.5)", "distance_to_the_next_conduction_band_eV": 0.13, "hole_mass_mₑ": 30, "hole_masses_by_direction_mₑ": {"at 9° from a": 15, "at 11° from the normal to the ac plane": 35, "at 2° from the normal to the ab plane": "over 50"}, "hole_density_of_states_mass_mₑ": 17, "effective_density_of_valence_states_at_300_K_per_cm3": 1.8e+21, "valence_top_at": "near k = (−0.33, 0.11, 0.09)", "distance_to_the_next_valence_band_eV": 0.01}, "structure": {"cell": {"a": 5.364, "b": 8.017, "c": 11.292, "alpha": 80.74, "beta": 85.17, "gamma": 72.57}, "sites": [["C", "2i", 0.0271, 0.0743, 0.1201], ["C", "2i", 0.0733, 0.214, 0.6024], ["C", "2i", 0.0655, 0.937, 0.2136], ["C", "2i", 0.1608, 0.7731, 0.4703], ["C", "2i", 0.2064, 0.7902, 0.8839], ["C", "2i", 0.3415, 0.9306, 0.6968], ["C", "2i", 0.3621, 0.3546, 0.2217], ["C", "2i", 0.3913, 0.7916, 0.7899], ["H", "2i", 0.0263, 0.3325, 0.646], ["H", "2i", 0.0571, 0.5237, 0.1294], ["H", "2i", 0.0531, 0.5968, 0.6015], ["H", "2i", 0.1787, 0.0742, 0.0503], ["H", "2i", 0.2517, 0.2063, 0.5469], ["H", "2i", 0.2408, 0.8256, 0.2191], ["H", "2i", 0.2431, 0.6832, 0.9583], ["H", "2i", 0.2869, 0.3778, 0.0433], ["H", "2i", 0.3683, 0.6184, 0.6096], ["H", "2i", 0.4773, 0.9397, 0.6218], ["O", "2i", 0.2912, 0.3989, 0.323], ["O", "2i", 0.3055, 0.867, 0.4381], ["N", "2i", 0.1195, 0.0631, 0.6976], ["N", "2i", 0.2005, 0.6461, 0.5648], ["N", "2i", 0.2333, 0.4281, 0.1228], ["Cl", "2i", 0.3256, 0.2975, 0.8661]], "relaxed_in": "r²SCAN+rVV10", "starting_structure": "a measured one from the Crystallography Open Database"}, "ground_state": {"method": "r²SCAN+rVV10", "program": "dft", "energy_above_hull_meV_per_atom": 186, "magnetic_order": "none"}, "notes_on_the_results": {"notes": ["Electrons, whose edge lies at the zone-boundary point k = (0.5, 0, 0.5): 1.92 mₑ along a, 48.0 at 10° from [1−1−1] and 64 at 19° from [01−1], with a harmonic mean of 5.38. Their density-of-states mass, with all bands and valleys, is 6.56 mₑ. At the edge's own wavevector, the next band lies 0.15 eV higher. Among the states within 0.1 eV of the edge, that vertical distance falls to about 0.13 eV.", "The valence band comes within 0.02 eV of its top at the zone-boundary point k = (0.5, 0, 0.5) too.", "Holes, whose edge lies at a point near k = (−0.33, 0.11, 0.09): 15.2 mₑ at 9° from a, 35.2 at 11° from the normal to the ac plane and 200 at 2° from the normal to the ab plane, with a harmonic mean of 30.3. Their band comes within 0.02 eV of that edge at the zone-boundary point k = (0.5, 0, 0.5), where the gap counts as direct. Their density-of-states mass, with all bands and valleys, is 17.4 mₑ. At the edge's own wavevector, the next band lies 0.09 eV lower. Among the states within 0.1 eV of the edge, that vertical distance falls to about 0.01 eV."], "on_the_method": {"known_error": "We have no test on crystals of molecules or on bands as narrow as its electrons' and holes', whose masses depend strongly on the functional, and whose real carriers often hop as small polarons."}}, "run_times": {"this_property": ["r²SCAN+rVV10 single point with band energies, 5 runs (48 atoms, 24 k-points): from 7 s (bands at 1 k-point) to 30 s (bands at 320 k-points) on 16 vCPUs (AMD EPYC), summing to 95 s.", "BoltzTraP2, band interpolation and Boltzmann transport (48 atoms, 10 bands, 319 irreducible k-points): 4 s on 4 vCPUs (Intel Xeon).", "Together these used 26 vCPU-minutes."]}}